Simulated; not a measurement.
{"formula": "TaVFe2Sb2", "space_group": "Pm", "property": "orbital make-up of the electronic states", "method": {"name": "r²SCAN, with Löwdin's projections of the states", "program": "our DFT code", "known_error": "In our tests on 61 crystals, our DFT code and VASP agreed within 0.05 eV on a centre and 1 point on a share nine times in ten, but another choice of orbitals often changes a share by 10 to 60% of itself, and typically moves a centre by 0.1 eV, or by 0.3 for an early metal's d and 0.7 for a metal's p."}, "notes": ["Our DFT code projects the states on free atoms' orbitals, made orthogonal by Löwdin's method, and our own script averages over energy, so counts and shares are approximate.", "A shell's centre is the mean energy of the middle 80% of its filled states, over all its element's atoms, and its marks are the means around their 10% and 90% points. Its count includes its share of the bonds, so a formally empty shell has one too.", "Energies are from the valence-band top, and states are counted down to −12 eV, or −17 for Ta 5d, V 3d, Sb 5s and Sb 5p. A shell may have gaps between its marks, so its centre is a mean and needn't be a level. Weight in a distant band can pull a mark far out, and the centre too.", "The shares of the highest filled and the lowest empty state are means over any states that are degenerate with them. Those within 0.3 eV can differ, since a flatter band nearby can outweigh that state.", "The rest of the states lies in shells that aren't named, such as most elements' outer s, or in no orbital, as between the atoms. Most metals' empty p shells aren't projected on, so their neighbours' counts and shares take in part of that weight.", "These states are calculated without spin–orbit coupling, which would split Sb 5p and Ta 5d.", "The remaining notes are on the crystal's structure and ground state.", "r²SCAN puts the magnetic metals Cr, Fe and Co too low in energy beside many of their compounds, so one that has been made can seem unstable, most of all where that element is among its competing phases.", "r²SCAN's large moments can open a gap in a chalcogenide or pnictide of Fe, Co or Ni that is really a metal, as FeSe is, though a real gap may also be over twice as wide.", "r²SCAN can choose the wrong magnetic order, or give one to a crystal that really has none."], "caution": "The crystal's structure or ground state is in some doubt; see the notes after the results.", "structure": {"cell": {"a": 8.281, "b": 4.146, "c": 12.423, "beta": 109.47}, "sites": [["Ta", "1a", 0, 0, 0], ["Ta", "1a", 0.2502, 0, 0.4991], ["Ta", "1a", 0.5015, 0, 0.0007], ["Ta", "1b", 0.1247, 0.5, 0.7488], ["V", "1a", 0.7513, 0, 0.5008], ["V", "1b", 0.3756, 0.5, 0.2511], ["V", "1b", 0.6272, 0.5, 0.7511], ["V", "1b", 0.876, 0.5, 0.25], ["Fe", "1a", 0.0594, 0, 0.6228], ["Fe", "1a", 0.3145, 0, 0.1272], ["Fe", "1a", 0.5661, 0, 0.6255], ["Fe", "1a", 0.814, 0, 0.1279], ["Fe", "1b", 0.188, 0.5, 0.3728], ["Fe", "1b", 0.4405, 0.5, 0.8739], ["Fe", "1b", 0.687, 0.5, 0.3751], ["Fe", "1b", 0.9344, 0.5, 0.8739], ["Sb", "1a", 0.1259, 0, 0.2499], ["Sb", "1a", 0.3788, 0, 0.7491], ["Sb", "1a", 0.6264, 0, 0.2525], ["Sb", "1a", 0.872, 0, 0.7485], ["Sb", "1b", 0.2516, 0.5, 0.0018], ["Sb", "1b", 0.5037, 0.5, 0.5007], ["Sb", "1b", 0.7511, 0.5, 0.0015], ["Sb", "1b", 0.9964, 0.5, 0.497]], "relaxed_in": "r²SCAN", "starting_structure": "a calculated one from the Open Quantum Materials Database"}, "values": {"filled_shells": {"Ta 5d": {"electrons_per_atom": 4.1, "centre_eV": -2.53, "lower_mark_eV": -6.2, "upper_mark_eV": -1.0}, "V 3d": {"electrons_per_atom": 3.9, "centre_eV": -1.83, "lower_mark_eV": -4.2, "upper_mark_eV": -0.8}, "Fe 3d": {"electrons_per_atom": 7.1, "centre_eV": -1.72, "lower_mark_eV": -3.7, "upper_mark_eV": -0.7}, "Sb 5s": {"electrons_per_atom": 1.5, "centre_eV": -10.53, "lower_mark_eV": -11.4, "upper_mark_eV": -7.7}, "Sb 5p": {"electrons_per_atom": 3.6, "centre_eV": -4.09, "lower_mark_eV": -5.9, "upper_mark_eV": -1.6}}, "shares_within_0.3_eV_of_the_valence_band_top_percent": {"Fe 3d": 73, "V 3d": 7, "Sb 5p": 6, "Ta 5d": 6, "the rest": 8}, "shares_within_0.3_eV_of_the_conduction_band_bottom_percent": {"V 3d": 70, "Ta 5d": 12, "Fe 3d": 12, "Sb 5p": 3, "the rest": 2}, "shares_of_the_highest_filled_state_percent": {"Fe 3d": 74, "Ta 5d": 8, "Sb 5p": 5, "V 3d": 4, "the rest": 10}, "shares_of_the_lowest_empty_state_percent": {"V 3d": 80, "Ta 5d": 15, "Fe 3d": 3, "the rest": 2}}, "ground_state": {"method": "r²SCAN", "program": "our DFT code", "energy_above_hull_meV_per_atom": 48, "magnetic_order": "ferrimagnetic"}, "notes_on_the_results": {"notes": ["The remaining notes are on the crystal's structure and ground state.", "The ground state's band edges weren't searched for again with spin–orbit coupling, so its gap with that may be too wide."]}, "run_times": {"this_property": ["Our DFT code, r²SCAN single point with density of states (24 atoms, 84 k-points, 490-point k-mesh for the density of states, spin-polarised): 12 min on 16 vCPUs (AMD EPYC)."]}}